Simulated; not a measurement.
{"property": "core-level binding energies and their shifts (XPS)", "surface": "bare Al(111)", "species": "aniline (aniline), adsorbed whole. Its N is bonded to 1 Al of the surface.", "structure_from": "r²SCAN+rVV10 in our DFT code relaxed it, after a search with a learned potential. It's the lowest structure found in which the adsorbate stays whole, and its reactions, which may lead lower, weren't searched for. In that functional it lies at -0.91 eV from the clean slab and the free adsorbate.", "series": ["Core levels after adsorption of aniline on the close-packed faces of bare metals, changing the metal"], "slab": "The slab was cut from the bulk crystal, with 4 atomic layers. The lowest 2 are held at the bulk's places. Here its cell has 64 Al, N, 6 C and 7 H in all, on 1.10 nm², which makes 0.91 of the added species per nm².", "definition": "A binding energy is the energy that takes one electron out of that atom's core shell, with the other electrons relaxed and the nuclei held, as in the main line of an X-ray photoelectron spectrum (XPS). It counts from the Fermi level. For a shift from a gas, the clean face's work function is added. A shift is this line less the other, so that a positive one is a higher binding energy. Its initial-state part is the change in the depth of the shell's Kohn–Sham level without a hole, and its final-state part is the rest, which is negative where the hole is better screened. Satellites, multiplets and vibrations are left out.", "method": "Plane-wave PAW DFT in VASP 6.6.1, in r²SCAN, RPBE and PBEsol, all on that one structure, with a cutoff of 450 eV, real-space projectors, Gaussian smearing of 0.15 eV, a Γ-centred 3×3 mesh, and the Coulomb kernel cut off across the vacuum. The PAW files are Al_GW, N_GW, C and H. Each energy is the difference of two self-consistent total energies, with and without the hole (ΔSCF). The hole is spherical and has no spin, and the rest of the core is frozen. The runs have no spin. The electron goes to the Fermi level. Our own classical correction, for a charge and its mirror image with the calculated dipole, takes out the repulsion of the hole's periodic images. Charges are Bader's, from critic2, and count the hole's own. They're only a rough guide to a shift, since a hole makes its atom's basin swell, and the border between two atoms of one element moves easily. So a species' gain of Bader electrons overstates what the hole draws from the slab, most of all where its atom is bonded to the surface. A bond here is a distance within about 0.4 Å of the sum of two covalent radii.", "scale": "The calculation gives only differences, so each functional is made to match one measured line of each element, which no shift depends on: N 1s at 405.52 eV in NH3 gas (as given by Jana and Herbert, 2023); C 1s at 290.84 eV in CH4 gas (as given by Wang and Chong, 2025); Al 2p3/2 at 72.7 eV from the Fermi level in aluminium (as given by Preobrajenski et al., 2021).", "known_errors": "Our lab check was on faces of metals, clean and with atoms or small molecules. r²SCAN missed 19 measured shifts of the substrate's own top atoms by 0.07 eV on average, or 20% of their mean size (RPBE by 0.06 eV and PBEsol by 0.06 eV), and by 0.1 at most, and had the right sign in 15 of the 15 of 0.2 eV or more. It missed 34 binding energies by 0.20 eV on average, or 0.05% (RPBE by 0.26 eV and PBEsol by 0.27 eV), and by 0.7 at most. In a change of those from one species or surface to another it missed by 0.29 eV, or 23% of the changes' mean size. That met our own marks. It had no case like this one, with such a species on this sort of substrate, so these values' errors may be larger. On the molecules by which we chose the PAW files, r²SCAN's shifts differed on average from those of all-electron PySCF, whose whole core relaxes, by 0.04 eV for N (1%; 8 molecules; 0.02 eV in the final-state part alone), 0.05 eV for C (1%; 10 molecules; 0.03 eV in the final-state part alone) and 0.15 eV for Al (6%; 6 molecules; 0.09 eV in the final-state part alone). In tests on Al, Cu or Ru, a line moved by 0.02 eV on average and 0.07 at most with the holes twice as far apart, at the same coverage (6 holes, in PBEsol); by 0.01 eV on average and 0.02 at most with a finer k-mesh (6 holes, in PBEsol); by 0.04 eV on average and 0.14 at most with a cutoff of 600 eV and exact projectors (6 holes, in r²SCAN). At the top of a tall species the holes' distance moved one by 0.11 eV. No thicker slab of a metal was tested. No shift of a surface species from a free molecule was checked against measurements, and such a one also has the error of the face's vacuum level. The lines are for this coverage, and include the field of the species in the other cells. In three PBEsol tests outside metals, a quarter of the coverage moved a line by 0.14 to 0.37 eV, or 14 to 27% of the species' change to the vacuum level. A line also depends on its structure: bonds 0.02 Å shorter moved one molecule's Hf 4f by 0.22 eV.", "substrate": {"about": "Its own lines are of a hole in a supercell of 64 atoms of the bulk crystal, at the slab's calculated lattice. The scales' crystals have lattices of their own, so even a pure metal's line can differ a little from the one that sets its scale.", "binding_energy_eV": {"Al 2p3/2": {"r²SCAN": 72.65, "RPBE": 72.64, "PBEsol": 72.64}}, "clean_face's_work_function_eV": {"r²SCAN": 4.07, "RPBE": 3.97, "PBEsol": 4.1}, "work_function_with_the_species_in_r²SCAN_eV": 3.27}, "lines": [{"line": "N 1s", "atom": "N1", "which_is": "N in aniline, bonded to 2 H and C, and to Al of the surface", "atoms_like_it_with_itself": 1, "bond_lengths_ang": {"H": [1.02, 1.02], "C": [1.43], "surface Al": [2.2]}, "height_over_the_clean_face's_outermost_heavy_atom_ang": 2.4, "binding_energy_eV": {"r²SCAN": 400.88, "RPBE": 400.77, "PBEsol": 400.79}, "shifts": [{"from": "free aniline's N bonded to 2 H and C", "eV": {"r²SCAN": -0.34, "RPBE": -0.47, "PBEsol": -0.41}, "initial-state_part_in_r²SCAN_eV": 2.25, "final-state_part_in_r²SCAN_eV": -2.59}], "in_r²SCAN": {"bader_charge_without_and_with_the_hole_e": [-1.41, -1.41], "species'_gain_of_bader_electrons_with_the_hole": 0.46, "correction_for_the_hole's_images_already_included_eV": -0.02}}, {"line": "C 1s", "atom": "C2", "which_is": "C in aniline, bonded to 2 C and N", "atoms_like_it_with_itself": 1, "bond_lengths_ang": {"C": [1.39, 1.39], "N": [1.43]}, "height_over_the_clean_face's_outermost_heavy_atom_ang": 3.0, "binding_energy_eV": {"r²SCAN": 286.12, "RPBE": 285.97, "PBEsol": 286.09}, "shifts": [{"from": "free aniline's C bonded to N and 2 C", "eV": {"r²SCAN": -1.15, "RPBE": -1.25, "PBEsol": -1.21}, "initial-state_part_in_r²SCAN_eV": 1.4, "final-state_part_in_r²SCAN_eV": -2.55}], "in_r²SCAN": {"bader_charge_without_and_with_the_hole_e": [0.25, -0.9], "species'_gain_of_bader_electrons_with_the_hole": 0.76, "correction_for_the_hole's_images_already_included_eV": -0.01}}, {"line": "C 1s", "atom": "C3", "which_is": "C in aniline, bonded to H and 2 C", "atoms_like_it_with_itself": 5, "bond_lengths_ang": {"H": [1.08], "C": [1.39, 1.39]}, "height_over_the_clean_face's_outermost_heavy_atom_ang": 3.7, "binding_energy_eV": {"r²SCAN": 284.83, "RPBE": 284.73, "PBEsol": 284.82}, "shifts": [{"from": "free aniline's C bonded to H and 2 C (the one at 290.08 eV in r²SCAN, 1.39 and 1.39 Å from its heavy neighbours)", "eV": {"r²SCAN": -1.17, "RPBE": -1.26, "PBEsol": -1.22}, "initial-state_part_in_r²SCAN_eV": 1.27, "final-state_part_in_r²SCAN_eV": -2.44}], "in_r²SCAN": {"bader_charge_without_and_with_the_hole_e": [-0.08, -1.27], "species'_gain_of_bader_electrons_with_the_hole": 0.79, "range_of_the_like_atoms'_initial-state_shifts_from_this_one_eV": [-0.15, 0.04], "correction_for_the_hole's_images_already_included_eV": -0.02}}, {"line": "Al 2p3/2", "atom": "Al4", "which_is": "surface Al bonded to 9 Al, and to N of the species", "atoms_like_it_with_itself": 1, "bond_lengths_ang": {"Al": "2.84 to 3.02", "species N": [2.2]}, "height_over_the_clean_face's_outermost_heavy_atom_ang": 0.3, "binding_energy_eV": {"r²SCAN": 73.07, "RPBE": 73.08, "PBEsol": 73.08}, "shifts": [{"from": "the substrate's own line", "eV": {"r²SCAN": 0.42, "RPBE": 0.44, "PBEsol": 0.43}, "initial-state_part_in_r²SCAN_eV": 0.43, "final-state_part_in_r²SCAN_eV": -0.01}], "in_r²SCAN": {"bader_charge_without_and_with_the_hole_e": [0.5, -0.79], "correction_for_the_hole's_images_already_included_eV": 0.0}}], "agreement_of_the_functionals": {"shifts_whose_sign_they_agree_on": 4, "shifts_whose_sign_they_disagree_on": 0, "their_mean_span": "0.08 eV, or 11% of the shifts' mean size"}, "clean_face's_top_atoms'_binding_energies_in_r²SCAN_eV": ["Al bonded to 9 Al, 0.0 Å deep: 72.58", "Al bonded to 12 Al, 2.3 Å deep: 72.63"], "structure": {"about": "In Å, with z along the outward normal. The atoms with lines are numbered, and the rest of the species and the slab's nearest atoms follow.", "cell_ang": [[11.281, 0.0, 0.0], [-5.641, 9.77, 0.0], [0.0, 0.0, 22.0]], "atoms": ["N1 0.00 0.00 0.00", "C2 -1.15 0.61 0.59", "C3 -2.32 2.60 1.27", "Al4 0.03 -0.01 -2.20", "C -1.16 1.98 0.83", "C -3.47 1.85 1.48", "C -3.45 0.48 1.27", "C -2.29 -0.15 0.82", "H 0.86 0.47 0.26", "H 0.09 -0.98 0.26", "H -0.26 2.57 0.65", "H -2.33 3.67 1.44", "H -4.38 2.33 1.81", "H -4.35 -0.12 1.43", "H -2.28 -1.22 0.63", "Al 1.45 -2.46 -2.38", "Al -1.38 2.44 -2.48", "Al 2.86 -0.02 -2.38", "Al 1.44 2.44 -2.44", "Al -1.39 -2.47 -2.44", "Al -2.80 -0.02 -2.48", "Al 0.04 -1.63 -4.72", "Al 1.44 0.78 -4.71", "Al -1.36 0.79 -4.75"]}, "run_times": ["the ground state of a slab in VASP, in PBEsol and then RPBE and then r²SCAN (78 atoms): 656 s on 16 vCPUs (Intel Xeon).", "a core hole of a slab in VASP, in PBEsol and then RPBE and then r²SCAN, 4 runs (78 atoms): 392 to 643 s each on 16 vCPUs (AMD EPYC)."]}